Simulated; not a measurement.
{"film": "amorphous InGaZnO₄ (cooled at 3 K/ps)", "defect": "one added H", "method": "Plane-wave PAW DFT in VASP 6.6.1, with the potentials In_d, Ga_d_GW, Zn, O and H, at 450 eV, in a periodic amorphous cell of about 72 metal atoms, made self-consistent at the one k-point (¼, ¼, ¼). Each run begins with a rough one in PBEsol, which in a charged cell gives a BRMIX warning, as it starts from neutral atoms. Every run is a single point at a structure that r²SCAN relaxed in our DFT code, in a cell that a learned potential had quenched. A defect's structure is a minimum from a search about one site. It needn't be the lowest there, nor its charge the stable one. The cell has one defect for about 100 O, and a uniform background cancels any charge. Its O are matched to the perfect film's by the least movement, which also names any vacant site, and a distance from the defect is from the nearest of that site and its H. r²SCAN and LAK are meta-GGAs, and HSE06 is a screened hybrid. A quadrupole coupling, as NMR sees it, is C_Q = eQV_zz/h, where V_zz is the largest principal value in size of the electric field gradient at the nucleus, with the atoms at rest and no spin. η is that tensor's asymmetry, from 0 to 1, and near 1 the sign of C_Q means little. Q is 2.85783 for ²H, −25.58 for ¹⁷O, 772 for ¹¹⁵In, 107 for ⁷¹Ga and 122 for ⁶⁷Zn, in mb (Pyykkö, Mol. Phys. 116, 1328, 2018), the last good to 8%. The cores are frozen, so their polarisation is left out. The atoms described are any H, any hydroxyl's O, the nearest metal to any H on metal and, where electrons are trapped, the nearby metal or pair of metals whose spheres gain most s electrons in r²SCAN. Beside an H, those must also match the metals that hold the electrons in our DFT code. If that leaves no O or no metal, the most changed one is added, which is that within 4 Å whose 1s level the defect moves most, up or down. In, Ga and Zn count as bonded to O within 2.65, 2.35 and 2.5 Å, and to H within 2.45, 2.2 and 2.25, and H to O within 1.3.", "film's_making": "The film is modelled by 8 cubic, periodic and stoichiometric cells of 168 atoms, with no surface and no hydrogen of their own. A learned potential cooled each from a melt, at 3 K/ps from 1,900 to 700 K, at no pressure. r²SCAN relaxed the cells to zero pressure, though a cube keeps a shear stress of about 1 GPa, and aged them: it put a vacancy (neutral, and +2) or a proton at each O, or a hydride beside each metal atom, relaxed, undid that and relaxed again, and kept any form that was over 0.04 eV lower with no O–O or metal–metal bond. A wider search can still find lower ones. A sputtered or ALD film isn't made so, and its structure may differ.", "known_errors": "Against PySCF's r²SCAN with all electrons in 11 small molecules, the gradients at In, Ga and Zn were on average 10 to 12% too small with the usual potentials, and 2 to 4% with semicore ones, which free the next s and p shells. With either they were about 4% too small at O, and 3% too large at H. In four cells of amorphous InGaZnO₄, semicore potentials raised In's by 10%, Ga's by 9% and Zn's by 4%. No value here is corrected for that. In five defects' cells with the usual potentials, a cutoff of 600 eV or four k-points moved an element's in r²SCAN by under 1% on average. No larger cell was tried, and no second code has repeated a film.", "lab_check": "Against seven measured couplings of Zn, Ga and O in crystalline oxides and hydroxides, r²SCAN's median miss was 20%, which misses our bar of 15%, LAK's 20% and HSE06's 18%. r²SCAN's were 20 to 26% too small at three Ga, 43% at the one Zn, and up to 17% too large at three O. With semicore potentials, which we tried afterwards, its median miss was 18%. We found none at In or H, or in a film.", "series": "Quadrupole couplings: added H atoms in amorphous InGaZnO₄ (cooled at 3 K/ps)", "cell": {"name": "cell 7, site 75", "atoms_with_no_defect": "In24 Ga24 Zn24 O96", "side_Å": 12.9, "film's_density_g/cm³": 5.88}, "charge": "−1", "hydrogen_is": "H on metal", "atoms_within_4_Å_of_the_defect_or_described_below,_by_their_numbers_in_this_cell,_xyz_in_Å": "H 168: 0.00 0.00 0.00; In 15: 0.60 1.32 -1.04; Ga 42: -1.71 -0.11 0.77; O 113: -1.02 -1.84 0.85; Ga 38: 0.44 -2.51 -0.03; O 110: -1.01 1.06 2.10; O 140: 1.39 2.14 0.80; O 102: -2.63 0.38 -0.84; Ga 29: 0.80 1.35 2.35; O 75: -0.27 0.63 -2.83; O 151: 0.80 -2.33 -1.84; O 85: 2.44 1.11 -1.90; O 148: -0.95 2.93 -1.14; O 73: 2.00 -2.56 0.86; O 165: 1.82 -0.22 2.95; O 166: -3.12 -0.56 1.98; In 8: -1.99 1.79 -2.67; In 13: -0.20 -1.32 -3.59; Ga 28: -3.28 -1.02 -2.00", "about_this_form": ["This form came from a search for H on metal, which usually isn't the lowest at this charge: in r²SCAN a hydroxyl beside a metal–metal bond is often lower.", "The film doesn't go back once this defect is undone, so its changes include a lasting rearrangement."], "nuclei": [{"nucleus": "²H of atom 168", "is": "an H on metal", "neighbours_(and_how_many_O_each_metal_has)": "In at 1.78 Å (4 O), Ga at 1.88 Å (4 O); nearest O at 2.27 and 2.56 Å", "C_Q_MHz": {"r²SCAN": 0.059, "LAK": 0.061, "HSE06": 0.06}, "η": {"r²SCAN": 0.31, "LAK": 0.3, "HSE06": 0.34}}, {"nucleus": "¹⁷O of atom 113", "is": "the most changed O within 4 Å", "neighbours_(and_how_many_O_each_metal_has)": "Ga at 1.84 Å (4 O), Ga at 1.86 Å (4 O), Zn at 2.07 Å (5 O); H at 2.27 Å", "from_the_defect_Å": 2.27, "in_the_perfect_film": "Ga at 1.86 Å (4 O), Ga at 1.87 Å (4 O), In at 2.20 Å (5 O)", "moved_from_there_Å": 1.69, "in_the_perfect_film_in_r²SCAN": {"C_Q_MHz": 5.74, "η": 0.48}, "C_Q_MHz": {"r²SCAN": -3.68, "LAK": -3.48, "HSE06": -3.87}, "η": {"r²SCAN": 0.74, "LAK": 0.67, "HSE06": 0.75}}, {"nucleus": "¹¹⁵In of atom 15", "is": "the nearest metal to an H on metal", "neighbours": "O at 2.04, 2.11, 2.16 and 2.24 Å; H at 1.78 Å; nearest metal In at 3.09 Å", "from_the_defect_Å": 1.78, "in_the_perfect_film": "O at 2.04, 2.06, 2.13, 2.20 and 2.31 Å; nearest metal In at 3.14 Å", "moved_from_there_Å": 0.16, "in_the_perfect_film_in_r²SCAN": {"C_Q_MHz": 293, "η": 0.51}, "C_Q_MHz": {"r²SCAN": 206, "LAK": 202, "HSE06": 219}, "η": {"r²SCAN": 0.54, "LAK": 0.55, "HSE06": 0.53}}], "other_atoms_within_4_Å": {"columns": "the atom (and its neighbours), its distance from the defect in Å, C_Q in MHz in the perfect film in r²SCAN, the same here in r²SCAN, LAK and HSE06, and η here in r²SCAN", "rows": ["Ga 42 (4 O and 1 H, was 4 O) 1.88 23.9 4.4 4.5 4.7 0.47", "Ga 38 (4 O) 2.55 -16.4 27.2 27.3 28.1 0.29", "O 110 (InGa2) 2.56 6.28 6.12 5.74 6.34 0.54", "O 140 (InGa2) 2.68 5.92 5.27 4.83 5.51 0.74", "O 102 (In2Ga2) 2.79 -3.96 -3.81 -3.68 -3.91 0.38", "Ga 29 (4 O) 2.83 -13.1 15.7 15.7 16.3 0.69", "O 75 (In3) 2.91 4.72 4.24 3.88 4.48 0.95", "O 151 (InGa2Zn) 3.07 2.06 -2.42 -2.24 -2.55 0.58", "O 85 (InGaZn) 3.28 4.76 4.75 4.38 4.98 0.46", "O 148 (In3Zn) 3.29 -2.79 -2.93 -2.76 -3.10 0.36", "O 73 (In2Ga) 3.36 4.84 5.31 5.00 5.51 0.55", "O 165 (In3Ga) 3.47 -2.72 -2.51 -2.37 -2.60 0.17", "O 166 (Ga2Zn) 3.73 4.59 3.14 2.95 3.24 0.77", "In 8 (6 O) 3.78 -86 -92 -93 -98 0.10", "In 13 (6 O) 3.83 188 194 192 204 0.36", "Ga 28 (5 O) 3.98 -22.9 -21.0 -21.2 -22.0 0.67"]}, "run_times": ["r²SCAN ground state, with core levels and field gradients, in VASP, 2 runs (168 to 169 atoms): 645 to 1,044 s each on 16 vCPUs (Intel Xeon).", "LAK ground state, with core levels and field gradients, in VASP (169 atoms): 960 s on 16 vCPUs (AMD EPYC).", "HSE06 ground state, with core levels and field gradients, in VASP (169 atoms): 5,579 s on 16 vCPUs (Intel Xeon)."]}